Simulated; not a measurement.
{"formula": "YScAsTe", "space_group": "R3m", "property": "electric field gradients and quadrupole couplings", "method": {"name": "r²SCAN+rVV10", "program": "dft", "known_error": "In our tests on 74 crystals, 83 quadrupole couplings of various elements lay typically 10% from the measured ones, and within 25% four times in five, though small ones can be far off."}, "notes": ["The gradients are for atoms at rest. Vzz is the tensor's principal value of largest size. A coupling is the size of eQVzz/h, for the isotope's tabulated quadrupole moment Q (Stone, IAEA, INDC(NDS)-0833, 2021).", "Spin–orbit coupling is left out, which can move the gradients at and beside Te. In our tests it moved some heavy elements' by next to nothing, and Bi's in Bi₂Se₃ by over half."], "caution": "Some of these results are doubtful; see the notes after them.", "structure": {"cell": {"a": 4.024, "c": 21.118}, "sites": [["Y", "3a", 0, 0, 0], ["Sc", "3a", 0, 0, 0.1899], ["As", "3a", 0, 0, 0.5873], ["Te", "3a", 0, 0, 0.7664]], "relaxed_in": "r²SCAN+rVV10", "starting_structure": "a calculated one from the Alexandria database"}, "values": {"sites": {"Y": {"Vzz_1e21_V_per_m2": -1.58, "asymmetry": 0.0}, "Sc": {"Vzz_1e21_V_per_m2": 0.14, "asymmetry": 0.0, "isotope": "45Sc", "quadrupole_coupling_size_MHz": 0.764, "highest_NQR_line_MHz": 0.164}, "As": {"Vzz_1e21_V_per_m2": 0.69, "asymmetry": 0.0, "Vzz_axis": "along c", "isotope": "75As", "quadrupole_coupling_size_MHz": 5.17, "highest_NQR_line_MHz": 2.59}, "Te": {"Vzz_1e21_V_per_m2": 3.48, "asymmetry": 0.0}}}, "ground_state": {"method": "r²SCAN+rVV10", "program": "dft", "energy_above_hull_meV_per_atom": 64, "magnetic_order": "none"}, "notes_on_the_results": {"notes": ["At As, a coarser mesh of k-points changes the gradient by 6%.", "By Löwdin's projections, As's p orbital along the axis of Vzz holds 1.36 electrons, and the two across it 1.37 each on average. These counts move charge from anions to cations, so they compare only between sites with like neighbours, and to about 0.03 electron. In our tests an imbalance of under 0.2 electron followed the gradient poorly.", "At Y, Sc and Te, a coarser mesh of k-points may change the gradient by up to a quarter, or by 0.04 × 10²¹ V/m² where it is small."]}, "run_times": {"this_property": ["r²SCAN+rVV10 single point with electric field gradients, 2 runs (4 atoms): 16 s (4,000 k-points) and 37 s (10,976 k-points) on 16 vCPUs (AMD EPYC).", "r²SCAN+rVV10 single point (4 atoms, 2,704 k-points): 53 s on 4 vCPUs (AMD EPYC).", "Together these used 18 vCPU-minutes."]}}